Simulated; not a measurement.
{"formula": "TiVIrAl", "space_group": "F-43m", "property": "magnetocrystalline anisotropy and orbital moments", "method": {"name": "r²SCAN with spin–orbit coupling, by second variation with a local stand-in for r²SCAN's exchange–correlation kernel in the spins' response", "program": "dft", "known_error": "Our tests hardly cover such a crystal, and so don't give its error."}, "notes": ["The crystal and its order are cubic, so to second order in the coupling no direction is favoured. The fourth-order constant that is left isn't calculated.", "Orbital moments are means over a site's atoms, within atomic spheres, in second variation, and positive where parallel to the atom's spin.", "The finest k-mesh has 216 points, with 45 empty bands and a smearing of 0.05 eV.", "The remaining notes are on the crystal's structure and ground state.", "In an intermetallic compound, boride, carbide or silicide of a transition metal, the gap in r²SCAN can be too wide as well as too narrow.", "r²SCAN can choose the wrong magnetic order, or give one to a crystal that really has none."], "caution": "Some of these results are doubtful; see the notes after them.", "structure": {"cell": {"a": 6.149}, "sites": [["Ti", "4a", 0, 0, 0], ["V", "4c", 0.25, 0.25, 0.25], ["Ir", "4d", 0.75, 0.75, 0.75], ["Al", "4b", 0.5, 0.5, 0.5]], "relaxed_in": "r²SCAN", "starting_structure": "a calculated one from the Open Quantum Materials Database"}, "values": {"anisotropy_constant_MJ_per_m3": null, "spin_magnetisation_T": 0.6, "orbital_moments_μB": {"spins along a": {"Ti": 0.016, "V": 0.032, "Ir": -0.006}}}, "ground_state": {"method": "r²SCAN", "program": "dft", "energy_above_hull_meV_per_atom": 0, "magnetic_order": "ferromagnetic"}, "notes_on_the_results": {"notes": ["These values may be far off, even in sign, since it is an insulator whose Ti has 0 of one spin's d orbitals, and none of the other's, over 80% full.", "Spin–orbit coupling is added to the collinear state by second variation. In r²SCAN the spin moments within atomic spheres are Ti 0.18, V 2.28, Ir 0.07 μB. Without spin–orbit coupling, and on a rough k-mesh, the gap is about 0.4 eV."]}, "run_times": {"this_property": ["r²SCAN single point with force-theorem magnetic anisotropy (4 atoms, 6×6×6 k-mesh, spin-polarised): 11 s on 4 vCPUs (AMD EPYC)."]}}